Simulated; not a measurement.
{"formula": "YNi2Ga2", "space_group": "P4/nmm", "property": "Bader charges", "method": {"name": "r²SCAN, with Bader's analysis of the density", "program": "our DFT code", "known_error": "In our tests on over 100 crystals, our DFT code's and VASP's mean charges of an element differed by 0.01 e in the median, and by about 0.3 e at most, in perchlorates, where our DFT code's match a calculation with all the electrons."}, "notes": ["Sites are numbered by element in the order of the structure's list, and are given only where an element's atoms differ by 0.05 e or more.", "A Bader charge is not an oxidation state: in a salt it's usually smaller, and in an alloy it also counts how the atoms share the space.", "Our own script averages the atoms' charges, and gives any maximum of the density on a bond between two like atoms of a non-metal or metalloid to those atoms.", "Electrons between the atoms, as in an electride, count as an atom's unless the density has a maximum there."], "caution": "The crystal's structure or ground state is in some doubt; see the notes after the results.", "values": {"mean_charges_e": {"Y": 1.76, "Ni": -0.7, "Ga": -0.18}, "charges_of_unlike_sites_e": {"Ni1": -0.53, "Ni2": -0.87, "Ga1": -0.1, "Ga2": -0.26}, "mean_basin_volumes_Å3": {"Y": 15.2, "Ni": 16.1, "Ga": 16.3}}, "structure": {"origin_choice": 2, "cell": {"a": 4.044, "c": 9.781}, "sites": [["Y", "2c", 0.25, 0.25, 0.249], ["Ni", "2a", 0.75, 0.25, 0], ["Ni", "2c", 0.25, 0.25, 0.6332], ["Ga", "2b", 0.75, 0.25, 0.5], ["Ga", "2c", 0.25, 0.25, 0.8725]], "relaxed_in": "r²SCAN", "starting_structure": "a calculated one from the Open Quantum Materials Database"}, "ground_state": {"method": "r²SCAN", "program": "our DFT code", "energy_above_hull_meV_per_atom": 22, "magnetic_order": "antiferromagnetic", "kind_of_order_is_decided_in_this_method": false}, "notes_on_the_results": {"notes": ["The remaining notes are on the crystal's structure and ground state.", "The magnetic order is undecided, since the lowest states are too close to rank with confidence. DFT often gives a metal weak moments that the real one lacks, so this one's may not be real."]}, "run_times": {"this_property": ["Our DFT code, r²SCAN single point with Bader charges (20 atoms, 288 k-points, spin-polarised): 46 s on 16 vCPUs (AMD EPYC)."]}}